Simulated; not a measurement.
{"formula": "Y1.792Lu0.208O3", "space_group": "Ia-3", "property": "random alloy", "of": {"alloy": "(Y1-xLux)2O3", "x": 0.104}, "method": {"name": "r²SCAN on a special quasirandom cell of 120 atoms, at 0 K and without the entropy of mixing; the gap is HSE06's without spin–orbit coupling, self-consistent on one k-point, plus what a dense mesh adds in the end members, and with degenerate band edges averaged", "program": "The DFT code, and icet 4.0 for the arrangement", "known_error": "In our tests on crystals other than halides to which it gave 4 to 6 eV, HSE06 missed 14 measured band gaps by 0.4 eV on average, nearly always too narrow, and 28 edges of absorption by as much, either way; in 15 alloys, mostly of tetrahedral semiconductors, its bowing was 0.2 eV off on average."}, "notes": ["In our tests two codes' mixing energies differed by up to 1.3 meV per atom, which here would be 0.03 eV in the interaction parameter.", "The distances are means over each shared site's 6 nearest atoms.", "Lu is spread evenly over 2 kinds of site, though real atoms may prefer one.", "The formation energy is relative to hcp Y (ferromagnetic in r²SCAN, unlike the real metal; the moments lower it by about 40 meV per atom), hcp Lu (ferromagnetic in r²SCAN, unlike the real metal; the moments lower it by about 25 meV per atom) and O₂ molecules.", "Our list of phases has no other structure of this formula, so none was compared.", "Coordinates of k are in the reciprocal axes of the conventional cell."], "structure": {"cell": {"a": 10.584}, "sites": [[{"Y": 0.896, "Lu": 0.104}, "8a", 0, 0, 0], [{"Y": 0.896, "Lu": 0.104}, "24d", 0.2826, 0, 0.25], ["O", "48e", 0.0983, 0.1409, 0.6299]], "relaxed_in": "r²SCAN", "starting_structure": "one between the relaxed Y2O3 and Lu2O3, both begun in the structure of Y2O3, which is a measured one from the Crystallography Open Database"}, "values": {"band_gap_eV": 5.61, "band_gap_with_spin_orbit_eV": 5.46, "gap_type": "indirect", "valence_top_at": "near k = (0.53, 0, 0)", "conduction_bottom_at": "Γ", "least_direct_gap_eV": 5.68, "bowing_at_this_x_eV": 0.17, "bowing_with_spin_orbit_eV": 1.59, "end_members_gaps_in_this_structure_eV": {"Y2O3": 5.65, "Lu2O3": 5.36}, "mixing_energy_meV_per_atom": 1.1, "interaction_parameter_eV_per_shared_site": 0.03, "formation_energy_eV_per_atom": -3.869, "density_g_per_cm3": 5.46, "volume_Å3_per_atom": 14.82, "volume_above_vegards_law_percent": 0.0, "mean_nearest_neighbour_distances_Å": {"Y–O": 2.28, "Lu–O": 2.25}}, "ground_state": {"method": "r²SCAN", "program": "dft", "energy_above_hull_meV_per_atom": 1}, "notes_on_the_results": {"notes": ["The gap with spin–orbit coupling is HSE06's, less the 0.15 eV that the coupling takes from r²SCAN's gap in this cell.", "The structure is the supercell's average, in Y2O3's symmetry, and the atoms lie up to 0.05 Å from its sites. A learned potential took the relaxation's first steps, and DFT finished it."]}, "run_times": {"this_property": ["The learned potential PET-MAD, first guess at the structure, which DFT may not use, 2 runs (40 atoms): 11 to 13 s each on 4 vCPUs.", "r²SCAN single point, 5 runs (40 atoms): from 15 s (4×4×4 k-mesh) to 1.7 min (3×3×3 k-mesh, spin-polarised) on 4 vCPUs, summing to 4.0 min.", "r²SCAN single point (40 atoms, 5×5×5 k-mesh): 18 s on 16 vCPUs (AMD EPYC).", "r²SCAN relaxation, 3 runs: from 12 s (40 atoms, 3×3×3 k-mesh, 4 steps) to 6.4 min (120 atoms, 2×2×2 k-mesh, 5 steps) on 16 vCPUs (AMD EPYC), summing to 8.1 min.", "r²SCAN single point with band energies, 2 runs (40 atoms, 3×3×3 k-mesh): 2 s (bands at 12 k-points) and 3 s (bands at 26 k-points) on one H100 GPU.", "r²SCAN single point with band energies, 2 runs: 30 s (40 atoms, 3×3×3 k-mesh, bands at 25 k-points) and 4.7 min (120 atoms, 1 k-point, bands at 14 k-points) on 16 vCPUs (AMD EPYC).", "r²SCAN single point with band energies, 3 runs (40 atoms): from 17 s (3 k-points, bands at 3 k-points) to 47 s (3×3×3 k-mesh, bands at 2 k-points) on 4 vCPUs (Intel Xeon), summing to 92 s.", "The learned potential PET-MAD, relaxations of the shaken end members, with the choice of their supercell (120 atoms): 38 s on 4 vCPUs (Intel Xeon).", "HSE06 single point with band energies, 3 runs (40 atoms, bands at 3 k-points): from 2.7 min to 4.3 min (both of those: 3 k-points) on 16 vCPUs, summing to 9.9 min.", "HSE06 single point with band energies (40 atoms, 3×3×3 k-mesh, bands at 3 k-points): 1.9 min on 32 vCPUs (AMD EPYC).", "icet and the learned potential PET-MAD, search for a special quasirandom structure, and its relaxation to start DFT from (120 atoms): 65 s on 4 vCPUs (Intel Xeon).", "r²SCAN+SOC single point with band energies, 3 runs: from 1.8 min (40 atoms, 3 k-points, bands at 3 k-points) to 26 min (120 atoms, 1 k-point, bands at 2 k-points) on 16 vCPUs, summing to 30 min.", "HSE06 single point with unfolded bands (120 atoms, 1 k-point, bands at 3 k-points): 38 min on 16 vCPUs (AMD EPYC).", "Together these used 26 vCPU-hours and 5 s of an H100.", "Its runs, timed or not, include those on its pure end members."]}}